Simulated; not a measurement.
{"material": "amorphous Si₇₉Al₁₁Mg₁₀ oxide", "family": "silicate glasses and oxynitrides", "design": {"base": "Si", "second": "Al", "second_percent": 11, "third": "Mg", "third_percent": 10, "fourth": null, "fourth_percent": 0, "nitrogen": 0}, "nominal_atomic_percent": {"Al": 3.87, "Mg": 3.51, "O": 64.85, "Si": 27.77}, "method": "One cell of this glass, which learned potentials quenched from the melt and DFT then relaxed. One cell's values scatter about the glass's. Springs kept the hot anions from pairing. So fast a quench leaves more disorder than a real glass has, and the composition may really crystallise or unmix. VASP then calculated the cells in r²SCAN+rVV10 at one k-point, without spin. A cell counts as relaxed if no force is over 0.15 eV/Å. A learned potential proposes how the ions follow a strain or a field, and directions in which it slides are pinned. That can leave one cell's modulus a fifth too high. The moduli are Voigt's averages, an upper bound. Neighbours are counted within 1.32 times the cation's usual distance to its three nearest anions, and their means are over the cations. The mean bond length averages each kind of bond's median. The formation energy is from the elements' crystals and molecules, whose runs had their own cutoff and k-meshes, with no correction. The electrons' responses are plain r²SCAN's. The spectrum is of independent electrons on a finer mesh, with the empty bands raised by HSE06's shift. Tauc's line is fitted where α is 30,000 to 200,000 per cm, and no gap is given where it ends well below the cells' lowest transitions. The index is at 633 nm, from ε∞ in a finite field, with that spectrum's dispersion.", "check_against_measurements": {"summary": "Against measurements on dense films and bulk glasses of oxides and oxynitrides, this method's mean error, and its root-mean-square error in a change, were: density 1% low and 5% (45 cases); Young's modulus 18% low and 21% (29 cases); index 1% high and 3% (34 cases); dielectric constant κ 3% low and 37% (76 cases); Tauc gap 13% low and 23% (31 cases, and 1 with no value). Over amorphous materials of all sorts, they were 1% high and 2% for 50 bond lengths, and 1% high and 13% for 53 coordination numbers. No formation energy or thermal conductivity was compared.", "properties": {"density": {"bar": "met", "least_change_taken_as_resolved": "12%"}, "Young's modulus": {"bar": "missed, with an error in a change of 21% (23% among films), against a bar of 11% and 64% for predicting no change", "least_change_taken_as_resolved": "26%"}, "refractive index": {"bar": "missed, with an error in a change of 4.1% among films, against a bar of 3.5% and 19% for predicting no change", "least_change_taken_as_resolved": "7%"}, "dielectric constant κ": {"bar": "missed, with an error in a change of 37% (45% among films), against a bar of 15% and 90% for predicting no change", "least_change_taken_as_resolved": "45%"}, "Tauc gap": {"bar": "missed, with an error in a change of 23%, against a bar of 9% and 39% for predicting no change", "least_change_taken_as_resolved": "26%"}, "mean bond length": {"bar": "missed, with an error in a change of 2.7% among films, against a bar of 2% and 22% for predicting no change", "least_change_taken_as_resolved": "4%"}, "mean coordination number": {"bar": "missed, with an error in a change of 13% (15% among films), against a bar of 10% and 69% for predicting no change", "least_change_taken_as_resolved": "17%"}}}, "atoms_in_the_cell": {"Al": 4, "Mg": 4, "O": 66, "Si": 28}, "density_g_per_cm3": 2.558, "youngs_modulus_gpa": 95.771, "mean_coordination": 4.139, "mean_bond_length_angstrom": 1.688, "formation_energy_ev_per_atom": -2.997, "static_dielectric_constant": 4.83, "refractive_index": 1.535, "tauc_gap_ev": 6.922, "bulk_modulus_gpa": 60.073, "shear_modulus_gpa": 38.796, "electronic_dielectric_constant": 2.329, "hse06_gap_between_levels_at_gamma_ev": 6.156, "failures": [], "structure_from_the_learned_potential": {"cubic_cell_side_angstrom": 10.996, "positions_angstrom": {"Al": [[5.497, 0.481, 2.189], [10.895, 4.264, 10.423], [1.027, 6.097, 7.58], [2.323, 2.461, 0.619]], "Mg": [[10.311, 1.997, 1.248], [5.801, 1.418, 5.351], [7.018, 3.326, 6.833], [4.685, 3.805, 7.991]], "O": [[9.309, 0.904, 2.89], [4.418, 6.5, 2.634], [7.386, 0.664, 9.394], [3.729, 10.538, 5.842], [5.433, 6.995, 0.23], [2.782, 5.998, 7.66], [2.896, 8.294, 1.524], [3.932, 8.824, 3.833], [3.272, 9.77, 10.268], [2.021, 3.539, 6.376], [8.75, 4.193, 3.14], [1.316, 10.212, 0.964], [2.824, 2.673, 4.038], [3.844, 3.465, 0.527], [6.274, 2.892, 8.539], [4.737, 4.912, 9.683], [0.497, 1.465, 4.322], [3.956, 4.818, 4.985], [9.799, 10.618, 5.075], [8.647, 7.165, 4.248], [1.107, 10.191, 6.181], [5.264, 0.127, 3.935], [10.362, 4.031, 1.238], [0.561, 4.509, 8.412], [9.464, 0.984, 7.986], [0.488, 7.329, 8.634], [10.003, 8.669, 6.763], [4.083, 10.698, 1.501], [2.798, 0.129, 8.1], [6.379, 2.535, 0.061], [6.393, 6.077, 4.691], [2.947, 6.096, 10.563], [7.837, 9.778, 7.623], [5.237, 2.21, 2.29], [8.921, 7.793, 9.017], [10.984, 5.641, 3.44], [7.171, 1.181, 6.722], [4.624, 7.484, 8.792], [7.81, 7.232, 6.719], [4.572, 7.143, 6.136], [9.74, 10.872, 0.771], [8.815, 9.108, 2.49], [1.628, 3.944, 10.891], [6.872, 7.31, 2.263], [2.561, 0.092, 3.582], [2.933, 3.51, 8.85], [10.18, 5.832, 10.326], [5.987, 4.75, 1.541], [0.834, 1.928, 8.092], [2.432, 1.236, 10.468], [9.241, 6.482, 1.805], [4.422, 2.542, 6.244], [7.115, 10.995, 1.721], [0.162, 8.341, 4.435], [4.833, 0.911, 9.607], [10.398, 2.437, 10.218], [8.463, 4.824, 5.69], [0.11, 10.878, 9.66], [2.155, 6.901, 3.754], [6.844, 3.027, 4.791], [10.624, 8.482, 10.849], [5.796, 4.906, 6.891], [9.303, 2.395, 5.062], [2.753, 8.596, 7.324], [1.355, 1.946, 1.968], [0.606, 6.216, 5.91]], "Si": [[3.858, 10.359, 4.248], [8.4, 7.545, 2.686], [2.559, 10.114, 6.887], [3.359, 0.263, 9.599], [9.95, 1.077, 4.418], [6.22, 1.752, 9.637], [5.147, 5.697, 5.661], [7.837, 6.34, 5.384], [8.632, 10.629, 1.983], [8.308, 3.594, 4.562], [3.685, 7.306, 7.468], [3.312, 7.628, 2.938], [4.475, 6.506, 10.047], [5.713, 6.354, 1.695], [1.572, 3.33, 7.904], [10.662, 1.309, 9.019], [1.847, 1.53, 3.483], [3.139, 4.48, 10.256], [10.794, 9.417, 5.601], [10.992, 10.027, 0.037], [9.892, 5.101, 2.374], [7.941, 0.381, 7.874], [5.436, 3.282, 1.138], [0.688, 6.76, 4.422], [10.323, 7.308, 9.721], [3.337, 3.38, 5.408], [8.625, 8.373, 7.548], [2.916, 9.769, 0.863]]}}, "structure_relaxed_by_dft": {"cubic_cell_side_angstrom": 10.995, "positions_angstrom": {"Al": [[5.495, 0.483, 2.19], [10.899, 4.262, 10.43], [1.038, 6.098, 7.586], [2.328, 2.468, 0.625]], "Mg": [[10.313, 2.001, 1.253], [5.796, 1.422, 5.351], [7.023, 3.328, 6.834], [4.685, 3.804, 7.985]], "O": [[9.308, 0.906, 2.896], [4.421, 6.495, 2.637], [7.38, 0.665, 9.401], [3.715, 10.535, 5.841], [5.433, 6.993, 0.232], [2.792, 5.991, 7.656], [2.903, 8.295, 1.525], [3.939, 8.816, 3.837], [3.27, 9.772, 10.265], [2.019, 3.534, 6.364], [8.743, 4.198, 3.135], [1.316, 10.209, 0.968], [2.829, 2.662, 4.032], [3.848, 3.469, 0.522], [6.275, 2.895, 8.538], [4.74, 4.912, 9.673], [0.496, 1.457, 4.322], [3.954, 4.818, 4.971], [9.788, 10.617, 5.084], [8.654, 7.166, 4.249], [1.093, 10.19, 6.192], [5.259, 0.131, 3.934], [10.378, 4.03, 1.246], [0.567, 4.51, 8.408], [9.455, 0.983, 7.988], [0.499, 7.327, 8.643], [9.992, 8.657, 6.765], [4.085, 10.702, 1.499], [2.787, 0.132, 8.101], [6.381, 2.539, 0.066], [6.396, 6.071, 4.677], [2.948, 6.104, 10.555], [7.829, 9.771, 7.638], [5.226, 2.21, 2.295], [8.918, 7.775, 9.017], [10.979, 5.633, 3.456], [7.158, 1.171, 6.723], [4.634, 7.482, 8.78], [7.791, 7.235, 6.715], [4.572, 7.142, 6.12], [9.746, 10.88, 0.775], [8.82, 9.113, 2.493], [1.632, 3.945, 10.884], [6.877, 7.311, 2.268], [2.555, 0.079, 3.578], [2.932, 3.508, 8.84], [10.179, 5.824, 10.323], [5.996, 4.751, 1.545], [0.831, 1.923, 8.078], [2.422, 1.243, 10.47], [9.252, 6.486, 1.804], [4.423, 2.548, 6.248], [7.115, 0.011, 1.722], [0.16, 8.344, 4.434], [4.823, 0.926, 9.603], [10.402, 2.437, 10.214], [8.466, 4.829, 5.689], [0.113, 10.87, 9.653], [2.151, 6.9, 3.752], [6.845, 3.026, 4.794], [10.614, 8.483, 10.85], [5.794, 4.905, 6.881], [9.306, 2.402, 5.069], [2.752, 8.593, 7.321], [1.358, 1.941, 1.966], [0.614, 6.227, 5.92]], "Si": [[3.857, 10.353, 4.248], [8.406, 7.55, 2.686], [2.549, 10.114, 6.89], [3.35, 0.271, 9.599], [9.946, 1.078, 4.427], [6.215, 1.757, 9.64], [5.147, 5.695, 5.647], [7.836, 6.343, 5.38], [8.633, 10.634, 1.983], [8.309, 3.598, 4.56], [3.69, 7.307, 7.458], [3.313, 7.623, 2.939], [4.481, 6.508, 10.04], [5.718, 6.356, 1.699], [1.571, 3.326, 7.893], [10.662, 1.305, 9.014], [1.845, 1.521, 3.48], [3.139, 4.484, 10.247], [10.783, 9.414, 5.606], [10.992, 10.026, 0.039], [9.895, 5.102, 2.375], [7.932, 0.377, 7.879], [5.435, 3.287, 1.144], [0.688, 6.761, 4.426], [10.324, 7.305, 9.726], [3.336, 3.378, 5.397], [8.616, 8.365, 7.552], [2.917, 9.77, 0.864]]}}, "run_times": ["melt and quench on the learned potential PET-MAD-S 1.6 (with VASP's single points, to correct its pressure), 6 runs (100 to 102 atoms): 3,183 to 8,749 s each on 4 vCPUs (AMD EPYC, Intel Xeon).", "r²SCAN+rVV10 relaxation in VASP, 6 runs (100 to 102 atoms): 252 to 607 s each on 16 vCPUs (AMD EPYC).", "r²SCAN response to a field in VASP, 4 runs (100 to 102 atoms): 1,159 to 1,453 s each on 16 vCPUs (AMD EPYC, Intel Xeon).", "r²SCAN response to a field in VASP (again, by damped steps, as the Born charges had missed their sum rule), 3 runs (100 to 102 atoms): 2,326 to 2,534 s each on 16 vCPUs (AMD EPYC).", "r²SCAN+rVV10 force constants in VASP, 4 runs (100 to 102 atoms): 354 to 738 s each on 16 vCPUs (AMD EPYC).", "r²SCAN+rVV10 elastic constants in VASP, 6 runs (100 to 102 atoms): 497 to 924 s each on 16 vCPUs (AMD EPYC, Intel Xeon).", "HSE06 levels in VASP, 4 runs (100 to 102 atoms): 102 to 164 s each on 16 vCPUs (AMD EPYC, Intel Xeon).", "r²SCAN optical spectrum in VASP, 4 runs (100 to 102 atoms): 374 to 702 s each on 16 vCPUs (AMD EPYC)."]}